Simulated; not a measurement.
{"material": "amorphous SiO₂/largely crystalline HfO₂ with an oxide layer of 75% Ta and 25% B", "family": "dipole layers between amorphous silica and largely crystalline hafnia", "design": {"dopant": "Ta", "codopant": "B", "share": 25}, "added_cations_1e14_per_cm2": {"B": 1.81, "Ta": 5.44}, "method": "Learned potentials made this structure. NEP89 quenched the two films, and PET-MAD relaxed them, and then, with every mass set to 25 u, melted the middle of the stack at 5000 K, held it at 3200 K for 4.5 ps, cooled it to 1400 K in 9 ps and then to 100 K, and relaxed it. r²SCAN at 500 eV (PAW, Γ point, dipole correction) then relaxed it for up to 12 steps, towards 0.12 eV/Å. Atoms tagged 0 stayed where the potentials put them, and those tagged 2 moved as one body. The undoped stacks' and crystalline oxides' values were calculated beforehand in the DFT code, with the same PAW files. A threshold shift is the vacuum step of a blank, which is the same stack with a layer of HfO₂, less this stack's.", "check_against_measurements": "This method missed its check: for six elements, differences between mean shifts were 0.32 V off, where 0.25 was allowed and predicting no change gives 0.44. That supports a large change's direction, and not its size. The other quantities are unchecked.", "limits": "There is no silicon channel, gate metal or fixed charge, and the layer was put at the interface by hand. The potentials have no explicit long-range electrostatics. PET-MAD's energies favour large dipoles more than r²SCAN's do, so it probably exaggerates differences between layers. The slab's free faces can set its gap. The melt's height is fixed by an assumed volume for each oxide, which the added thickness mostly repeats.", "note": "This is one small glass. Its step scatters from glass to glass by 0.6 to 1.2 V, depending on the layer, so only the mean of many is a prediction. A state's shares are as the DFT code divides it among the atoms, and another division would give other shares.", "zero_of_the_shifts": "The blank only adds HfO₂ to HfO₂, which should shift nothing, yet its vacuum step lies 0.26 ± 0.05 V from that of the stack with no layer, for an unknown cause. So the zero of these shifts is unsure by about that much, and those from the blank were mostly more negative than the measured ones. This layer's mean shift is negative from the blank and positive from the stack with no layer, so the calculation doesn't show which way it moves a threshold.", "threshold_shift_of_all_cells_V": {"mean": -0.189, "standard_error": 0.071, "cells": 127, "mean_from_the_stack_with_no_layer": 0.075}, "r2SCAN": {"vacuum_step_hafnia_less_silica_eV": -1.692, "slab_gap_eV": 4.332, "highest_filled_state_shares": {"O": 0.95, "Si": 0.01, "Hf": 0.02, "B": 0.0, "Ta": 0.02}, "lowest_empty_state_shares": {"O": 0.39, "Si": 0.0, "Hf": 0.55, "B": 0.0, "Ta": 0.06}, "threshold_shift_V": 0.547, "largest_force_left_eV_per_angstrom": 0.071, "dopants": {"B": {"effective_coordination_number": 3.0, "oxygen_bond_angstrom": 1.361, "share_of_its_oxygens_on_Si": 0.33, "share_of_its_oxygens_on_Hf": 0.17}, "Ta": {"effective_coordination_number": 5.06, "oxygen_bond_angstrom": 1.94, "share_of_its_oxygens_on_Si": 0.21, "share_of_its_oxygens_on_Hf": 0.42}}, "Si_O_Si_bridges": 44, "oxygens_on_one_Si": 8, "O_O_bonds": 0}, "structure_from_the_learned_potentials": {"cell_angstrom": [10.5, 10.5, 30.0], "elements": "O O O O O O O O O Si O O Si Si O Si Si Si O O O O O O O Si O O O O O Si O O O O O O O O O O Si Si Si O Si O O O Si O O O Si Si O O Si Si Si O Si O Si Si O O Si O Si Si O Hf O O Hf Hf Hf O O Hf Hf O O O O Hf O O O O Hf Hf Hf Hf Hf O O O O Hf Hf O O O Hf O Hf O O O Hf Hf O O Hf O O Hf O Hf O O O Hf Hf O O O O O O Hf O O O O O O O O O O O B O O Ta O O Ta O O O O Ta Ta O O O O O O Ta O B O O Ta", "tags": "01101110110101000101001000100111001000011100110111111101000100000100111121112212122111121122111111222112222212221121222222121221111122122212111111111111111111111111111111", "positions_angstrom": [[2.528, 2.356, 8.041], [10.381, 9.301, 15.45], [2.59, 0.696, 11.955], [9.384, 2.866, 5.768], [2.854, 3.439, 12.242], [8.555, 6.062, 12.278], [3.474, 1.374, 17.498], [5.701, 1.542, 8.426], [4.172, 1.994, 10.49], [2.609, 7.706, 10.2], [9.777, 0.232, 6.038], [9.68, 8.12, 10.826], [1.121, 2.605, 8.815], [1.059, 10.135, 14.646], [4.651, 5.591, 5.499], [5.046, 5.304, 8.653], [5.757, 1.38, 6.814], [9.659, 9.607, 10.073], [10.267, 6.33, 7.854], [0.373, 4.817, 12.074], [6.161, 8.542, 8.156], [0.676, 4.146, 8.659], [1.925, 8.618, 11.368], [8.3, 8.687, 6.487], [2.06, 7.514, 8.639], [2.782, 2.344, 6.423], [10.112, 1.177, 17.011], [6.246, 7.569, 5.713], [6.214, 5.723, 7.621], [1.496, 1.039, 15.271], [0.481, 10.438, 10.467], [9.118, 7.601, 12.3], [2.756, 3.814, 5.735], [6.211, 10.37, 6.339], [6.215, 9.012, 10.812], [10.495, 1.789, 7.974], [9.468, 9.701, 8.493], [2.093, 6.323, 6.33], [4.251, 1.66, 6.2], [3.903, 8.648, 9.836], [1.462, 2.377, 10.358], [3.223, 9.314, 16.782], [6.706, 8.83, 6.659], [8.045, 3.649, 6.355], [1.42, 10.099, 11.749], [7.908, 4.922, 15.239], [3.29, 5.213, 6.317], [7.964, 8.687, 12.682], [8.693, 3.259, 12.074], [5.192, 6.578, 9.684], [2.785, 2.128, 11.26], [5.426, 4.023, 9.494], [8.389, 10.39, 10.635], [8.534, 7.266, 15.449], [1.117, 7.121, 7.368], [7.324, 2.312, 12.145], [1.428, 1.684, 5.774], [7.371, 4.934, 5.527], [9.78, 4.975, 8.62], [9.299, 4.73, 11.669], [6.162, 5.963, 6.016], [6.855, 2.518, 6.378], [9.676, 9.382, 6.922], [8.59, 4.231, 7.795], [10.389, 1.69, 6.342], [5.441, 8.212, 9.6], [3.717, 4.89, 7.847], [0.492, 8.458, 6.677], [7.33, 9.83, 11.709], [9.175, 5.05, 10.09], [5.503, 2.449, 9.731], [10.031, 7.745, 15.105], [3.532, 9.154, 24.501], [1.487, 1.992, 17.032], [0.095, 5.501, 20.779], [2.054, 8.569, 19.319], [1.783, 2.753, 24.071], [1.783, 8.002, 24.069], [7.03, 4.305, 19.018], [7.034, 6.713, 24.438], [4.92, 3.178, 19.041], [3.532, 5.338, 22.971], [5.283, 8.001, 24.07], [8.806, 0.327, 19.073], [7.034, 5.53, 20.846], [10.422, 2.846, 20.681], [8.765, 5.429, 18.875], [0.036, 0.088, 22.97], [1.338, 5.774, 18.484], [0.387, 3.876, 16.958], [0.03, 3.904, 24.495], [5.282, 9.468, 22.682], [0.012, 9.451, 19.244], [5.362, 1.668, 20.346], [5.39, 6.822, 20.21], [7.027, 9.565, 19.07], [1.589, 1.614, 20.368], [7.366, 10.418, 17.141], [0.034, 6.714, 24.437], [3.534, 1.464, 24.444], [1.783, 4.217, 22.679], [3.536, 9.927, 18.57], [0.008, 4.226, 19.06], [8.785, 9.472, 22.678], [1.785, 1.491, 22.489], [8.786, 6.743, 22.483], [8.783, 2.751, 24.064], [0.034, 9.155, 24.495], [8.74, 1.753, 20.452], [7.03, 3.902, 24.49], [5.28, 1.489, 22.483], [7.034, 1.462, 24.434], [8.756, 6.912, 20.287], [1.714, 6.785, 20.234], [5.283, 6.74, 22.486], [6.452, 3.138, 13.246], [5.281, 2.752, 24.064], [8.782, 4.22, 22.676], [8.788, 1.492, 22.482], [0.032, 5.337, 22.969], [1.785, 6.739, 22.486], [7.033, 0.086, 22.968], [8.827, 2.884, 18.656], [3.533, 3.905, 24.497], [0.513, 6.837, 16.012], [7.032, 5.337, 22.969], [3.533, 0.087, 22.975], [8.851, 8.352, 18.729], [5.294, 2.064, 15.562], [5.246, 4.564, 15.803], [4.98, 8.534, 19.156], [0.065, 0.251, 20.853], [1.786, 9.466, 22.677], [8.784, 8.004, 24.066], [2.862, 3.618, 16.545], [3.533, 6.712, 24.441], [0.033, 1.463, 24.441], [5.28, 4.219, 22.675], [10.489, 8.011, 20.626], [7.033, 9.153, 24.494], [6.988, 0.31, 20.828], [6.759, 3.084, 17.289], [3.477, 0.708, 20.647], [7.079, 8.053, 20.494], [8.148, 2.109, 15.343], [7.668, 6.265, 15.119], [3.534, 6.03, 20.727], [1.476, 0.425, 18.67], [8.324, 1.493, 17.154], [2.568, 6.257, 11.007], [3.272, 6.216, 16.417], [6.737, 3.35, 15.108], [6.445, 6.638, 14.652], [4.426, 8.209, 15.104], [7.118, 0.717, 12.574], [3.823, 5.903, 13.421], [1.597, 5.322, 16.361], [4.624, 6.324, 15.037], [5.812, 5.796, 18.598], [1.729, 3.002, 18.989], [7.039, 2.871, 20.526], [10.245, 7.549, 13.483], [1.632, 5.023, 14.443], [6.804, 2.295, 10.633], [4.554, 2.878, 17.086], [2.374, 9.164, 14.562], [3.335, 8.922, 15.498], [0.539, 10.201, 13.097], [5.445, 0.443, 18.813], [2.186, 5.144, 12.593]]}, "structure_after_r2SCAN": {"cell_angstrom": [10.5, 10.5, 30.0], "elements": "O O O O O O O O O Si O O Si Si O Si Si Si O O O O O O O Si O O O O O Si O O O O O O O O O O Si Si Si O Si O O O Si O O O Si Si O O Si Si Si O Si O Si Si O O Si O Si Si O Hf O O Hf Hf Hf O O Hf Hf O O O O Hf O O O O Hf Hf Hf Hf Hf O O O O Hf Hf O O O Hf O Hf O O O Hf Hf O O Hf O O Hf O Hf O O O Hf Hf O O O O O O Hf O O O O O O O O O O O B O O Ta O O Ta O O O O Ta Ta O O O O O O Ta O B O O Ta", "tags": "01101110110101000101001000100111001000011100110111111101000100000100111121112212122111121122111111222112222212221121222222121221111122122212111111111111111111111111111111", "positions_angstrom": [[2.528, 2.356, 8.041], [10.266, 9.289, 15.37], [2.573, 0.648, 11.958], [9.384, 2.866, 5.768], [2.825, 3.384, 12.26], [8.503, 6.036, 12.262], [3.288, 1.379, 17.366], [5.701, 1.542, 8.426], [4.162, 1.967, 10.497], [2.608, 7.678, 10.194], [9.777, 0.232, 6.038], [9.641, 8.082, 10.789], [1.121, 2.605, 8.815], [0.946, 10.11, 14.561], [4.651, 5.591, 5.499], [5.046, 5.304, 8.653], [5.757, 1.38, 6.814], [9.661, 9.58, 10.065], [10.267, 6.33, 7.854], [0.334, 4.78, 12.016], [6.161, 8.542, 8.156], [0.676, 4.146, 8.659], [1.932, 8.555, 11.394], [8.3, 8.687, 6.487], [2.06, 7.514, 8.639], [2.782, 2.344, 6.423], [9.937, 1.184, 16.887], [6.246, 7.569, 5.713], [6.214, 5.723, 7.621], [1.365, 1.022, 15.178], [0.526, 10.359, 10.404], [9.069, 7.574, 12.256], [2.756, 3.814, 5.735], [6.211, 10.37, 6.339], [6.221, 9.026, 10.786], [10.495, 1.789, 7.974], [9.468, 9.701, 8.493], [2.093, 6.323, 6.33], [4.251, 1.66, 6.2], [3.898, 8.632, 9.844], [1.454, 2.34, 10.355], [3.085, 9.295, 16.682], [6.706, 8.83, 6.659], [8.045, 3.649, 6.355], [1.413, 10.044, 11.723], [7.798, 4.885, 15.213], [3.29, 5.213, 6.317], [7.935, 8.666, 12.662], [8.661, 3.245, 12.067], [5.201, 6.577, 9.685], [2.771, 2.082, 11.266], [5.398, 4.019, 9.504], [8.426, 10.388, 10.669], [8.434, 7.235, 15.333], [1.117, 7.121, 7.368], [7.295, 2.301, 12.107], [1.428, 1.684, 5.774], [7.371, 4.934, 5.527], [9.78, 4.975, 8.62], [9.255, 4.713, 11.648], [6.162, 5.963, 6.016], [6.855, 2.518, 6.378], [9.676, 9.382, 6.922], [8.59, 4.231, 7.795], [10.389, 1.69, 6.342], [5.439, 8.212, 9.596], [3.717, 4.89, 7.847], [0.492, 8.458, 6.677], [7.323, 9.833, 11.702], [9.143, 5.052, 10.076], [5.481, 2.443, 9.727], [9.931, 7.731, 15.025], [3.317, 9.257, 24.361], [1.308, 2.009, 16.91], [-0.112, 5.582, 20.636], [1.844, 8.62, 19.186], [1.568, 2.857, 23.931], [1.568, 8.106, 23.928], [6.847, 4.364, 18.865], [6.819, 6.816, 24.297], [4.724, 3.224, 18.89], [3.317, 5.442, 22.83], [5.068, 8.105, 23.929], [8.586, 0.377, 18.946], [6.83, 5.593, 20.699], [10.227, 2.921, 20.551], [8.578, 5.473, 18.737], [-0.179, 0.192, 22.83], [1.191, 5.794, 18.374], [0.231, 3.901, 16.836], [-0.185, 4.007, 24.354], [5.066, 9.572, 22.541], [-0.187, 9.502, 19.111], [5.166, 1.732, 20.203], [5.188, 6.873, 20.068], [6.814, 9.619, 18.942], [1.386, 1.67, 20.235], [7.176, 10.428, 17.012], [-0.182, 6.818, 24.297], [3.319, 1.567, 24.303], [1.568, 4.321, 22.539], [3.334, 9.973, 18.449], [-0.174, 4.274, 18.926], [8.57, 9.576, 22.537], [1.57, 1.594, 22.349], [8.571, 6.847, 22.343], [8.568, 2.855, 23.924], [-0.181, 9.259, 24.355], [8.546, 1.821, 20.31], [6.815, 4.005, 24.35], [5.064, 1.593, 22.343], [6.819, 1.566, 24.294], [8.562, 6.971, 20.138], [1.514, 6.847, 20.104], [5.068, 6.844, 22.345], [6.355, 3.166, 13.128], [5.066, 2.856, 23.924], [8.567, 4.324, 22.536], [8.573, 1.596, 22.341], [-0.183, 5.441, 22.829], [1.57, 6.843, 22.345], [6.818, 0.189, 22.828], [8.664, 2.923, 18.512], [3.318, 4.008, 24.356], [0.396, 6.846, 15.96], [6.817, 5.441, 22.828], [3.318, 0.19, 22.834], [8.667, 8.397, 18.594], [5.142, 2.057, 15.429], [5.11, 4.554, 15.725], [4.763, 8.588, 19.059], [-0.152, 0.329, 20.71], [1.571, 9.57, 22.537], [8.569, 8.108, 23.925], [2.7, 3.619, 16.424], [3.318, 6.816, 24.3], [-0.182, 1.566, 24.3], [5.065, 4.322, 22.534], [10.285, 8.084, 20.5], [6.818, 9.257, 24.354], [6.785, 0.386, 20.694], [6.587, 3.04, 17.189], [3.277, 0.774, 20.518], [6.881, 8.108, 20.344], [7.981, 2.097, 15.216], [7.572, 6.219, 15.036], [3.328, 6.089, 20.609], [1.281, 0.474, 18.541], [8.146, 1.498, 17.031], [2.549, 6.202, 10.946], [3.162, 6.224, 16.318], [6.584, 3.347, 14.991], [6.35, 6.582, 14.552], [4.349, 8.234, 15.012], [7.09, 0.718, 12.564], [3.754, 5.907, 13.349], [1.483, 5.334, 16.279], [4.53, 6.344, 14.963], [5.628, 5.857, 18.453], [1.548, 3.043, 18.863], [6.846, 2.937, 20.366], [10.21, 7.522, 13.423], [1.536, 5.055, 14.362], [6.806, 2.265, 10.593], [4.39, 2.88, 16.946], [2.262, 9.143, 14.466], [3.234, 8.918, 15.397], [0.446, 10.182, 13.01], [5.248, 0.495, 18.685], [2.14, 5.101, 12.531]]}, "run_times": ["melt and quench of 2 cells with the learned potential PET-MAD, 64 runs (170 atoms): 2,229 to 7,857 s each on 4 vCPUs (AMD EPYC, Intel Xeon).", "r²SCAN relaxation, 128 runs (170 atoms): 117 to 1,176 s each on 16 vCPUs (AMD EPYC, Intel Xeon).", "HSE06 single point, 4 runs (170 atoms): 427 to 1,407 s each on 16 vCPUs (AMD EPYC, Intel Xeon)."]}